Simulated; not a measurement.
{"formula": "TaCo3B2", "space_group": "P6/mmm", "property": "Bader charges", "method": {"name": "r²SCAN, with Bader's analysis of the density", "program": "our DFT code", "known_error": "In our tests on over 100 crystals, our DFT code's and VASP's mean charges of an element differed by 0.01 e in the median, and by about 0.3 e at most, in perchlorates, where our DFT code's match a calculation with all the electrons."}, "notes": ["A Bader charge is not an oxidation state: in a salt it's usually smaller, and in an alloy it also counts how the atoms share the space.", "Our own script averages the atoms' charges, and gives any maximum of the density on a bond between two like atoms of a non-metal or metalloid to those atoms.", "Electrons between the atoms, as in an electride, count as an atom's unless the density has a maximum there.", "The values leave out spin–orbit coupling.", "The remaining notes are on the crystal's structure and ground state.", "r²SCAN puts the magnetic metals Cr, Fe and Co too low in energy beside many of their compounds, so one that has been made can seem unstable, most of all where that element is among its competing phases."], "structure": {"cell": {"a": 4.765, "c": 2.946}, "sites": [["Ta", "1a", 0, 0, 0], ["Co", "3g", 0.5, 0, 0.5], ["B", "2c", "1/3", "2/3", 0]], "relaxed_in": "r²SCAN", "starting_structure": "a calculated one from the Alexandria database"}, "values": {"mean_charges_e": {"Ta": 1.48, "Co": -0.23, "B": -0.39}, "mean_basin_volumes_Å3": {"Ta": 13.0, "Co": 10.0, "B": 7.4}}, "ground_state": {"method": "r²SCAN", "program": "our DFT code", "energy_above_hull_meV_per_atom": 93, "magnetic_order": "none"}, "run_times": {"this_property": ["Our DFT code, r²SCAN single point with Bader charges (6 atoms, 2,057 k-points): 17 s on 4 vCPUs (Intel Xeon)."]}}